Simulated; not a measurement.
{"formula": "Ca2NiCoN2", "space_group": "P4_2/mnm", "property": "magnetic moments under pressure", "method": {"name": "r²SCAN, from cells of slightly less and more volume with the shape and atoms relaxed, at 0 K", "program": "dft", "known_error": "In our tests of r²SCAN on three strongly magnetic metals, the net moment's fall with pressure was within 12% of the measured one in two of them, but three times too small in YFe₂, and in 29 crystals whose d ln m/d ln V was 1 or more, another meta-GGA found no magnetic order in half, and typically differed by a factor of two in the rest."}, "notes": ["The remaining notes are on the crystal's structure and ground state.", "r²SCAN can give a metal moments that are too large, or that the real one lacks, and can choose the wrong order."], "caution": "The crystal's structure or ground state is in some doubt; see the notes after the results.", "structure": {"cell": {"a": 5.002, "c": 7.053}, "sites": [["Ca", "4d", 0, 0.5, 0.25], ["Ni", "2a", 0, 0, 0], ["Co", "2b", 0, 0, 0.5], ["N", "4f", 0.2528, 0.2528, 0]], "relaxed_in": "r²SCAN", "starting_structure": "a calculated one, made by putting other elements into a structure from the Materials Project or the Crystallography Open Database and relaxing it with the learned potential PET-OMat"}, "values": {"log_moment_slope_with_log_volume": 1.16, "hydrostatic_bulk_modulus_GPa": 107}, "ground_state": {"method": "r²SCAN", "program": "dft", "energy_above_hull_meV_per_atom": 9, "magnetic_order": "ferrimagnetic"}, "notes_on_the_results": {"notes": ["With 2% less and more volume (steps of 0.02 in ln V), and the shape and atoms relaxed, in the same magnetic order, the pressure changes by +2.23 and −2.06 GPa, which is a bulk modulus of 107 GPa. Each 1% of volume changes a by 0.23% and c by 0.54%.", "The integral of the spin density's size, which is 0.34 μB per atom, changes by −2.34% when squeezed and by +2.30% when stretched, so d ln m/d ln V is 1.16. The net moment changes by +0.001 and 0.000 μB per formula unit.", "The remaining notes are on the crystal's structure and ground state.", "Without a U, r²SCAN may turn an insulating nitride with moments into a metal: in our tests HSE06 opened a gap of over 0.3 eV in 12 of 40 such metals."]}, "run_times": {"this_property": ["r²SCAN relaxation in a fixed cell, 5 runs (12 atoms, 490 k-points, spin-polarised): from 10 s (1 step) to 46 s (3 steps) on 16 vCPUs, summing to 2.2 min."]}}